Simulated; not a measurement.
{"formula": "ZrCo", "space_group": "Pm-3m", "property": "relaxed structure and ground state", "method": {"name": "AM05", "program": "VASP 6.6.1", "in_general": "The crystal is relaxed with density functional theory in VASP, a plane-wave PAW code, using AM05, a GGA functional, with spin. DFT starts from a learned potential's guess (PET-MAD or PET-OMat) where that lies near the starting structure, and from the starting structure too where the guess goes far. A few collinear magnetic orders are tried wherever a moment survives, and the relaxation keeps the starting symmetry unless such an order lowers it. All this is at 0 K, for perfectly ordered crystals, without zero-point energy, spin–orbit coupling, a Hubbard U or long-range dispersion forces. VASP gives the energies, forces and stresses, and our own optimiser moves the atoms and the cell, with the stress corrected for the finite cutoff."}, "structure": {"cell": {"a": 3.134}, "sites": [["Zr", "1a", 0, 0, 0], ["Co", "1b", 0.5, 0.5, 0.5]], "relaxed_in": "AM05", "starting_structure": "a measured one from the Crystallography Open Database", "before_relaxation": {"space_group": "Pm-3m", "cell": {"a": 3.194}, "sites": [["Zr", "1a", 0, 0, 0], ["Co", "1b", 0.5, 0.5, 0.5]]}}, "values": {"volume_Å3_per_atom": 15.39, "density_g_per_cm3": 8.1, "band_gap_eV": 0.0, "magnetic_order": "none"}, "measured": ["Measured at an unlisted temperature: a = 3.194 Å (Vestnik Moskovskogo Universiteta, Khimiya 23, 35, 1968; COD 1524036). The relaxed volume is 5.5% smaller."], "notes_on_the_results": {"notes": ["Relaxed ZrCo: space group Pm-3m, 2 atoms in the primitive cell, 15.39 Å³ per atom, 8.10 g/cm³", "Neighbours: Zr has 8 Co at 2.71 Å and 6 Zr at 3.13 Å. Co has 8 Zr at 2.71 Å and 6 Co at 3.13 Å.", "Elemental Zr couldn't be calculated in AM05, so there is no formation energy.", "Magnetism: no moments.", "This is the lowest state found from four collinear starts (one more did not converge). On the structure relaxed from parallel spins, rougher runs with fewer k-points give the states these energies in meV per Co: parallel (0.3 μB on Co), −3.3; no moments, 0. With each relaxed and with the full k-points, none of them keeps its moments.", "Band gap (AM05): none, so it is a metal. The density of states at the Fermi level, averaged over about 0.1 eV, is 1.10 per eV per atom."]}, "run_times": {"this_calculation": ["The learned potential PET-OMat, first guess at the structure, which DFT may not use (2 atoms): 5 s on 4 vCPUs (AMD EPYC).", "VASP, AM05 single point, 6 runs (light settings): from 12 s (2 atoms, 1,458 k-points) to 3.8 min (4 atoms, 9×9×9 k-mesh, spin-polarised) on 16 vCPUs, summing to 6.3 min.", "The learned potential PET-OMat, finite-difference Hessian to precondition DFT's relaxation, 4 runs (2 atoms): 4 to 5 s each on 4 vCPUs (AMD EPYC), summing to 18 s.", "VASP, AM05 relaxation, 4 runs (2 atoms): from 43 s (3,456 k-points, 3 steps) to 3.4 min (3,456 k-points, spin-polarised, 6 steps) on 16 vCPUs, summing to 8.2 min.", "VASP, AM05 single point, with its SCF unconverged, 3 runs (4 atoms, spin-polarised, light settings): from 9.0 min (9×9×9 k-mesh) to 24 min (864 k-points) on 16 vCPUs (AMD EPYC), summing to 45 min.", "VASP, check of an input that wasn't run, unfinished, 2 runs: 2 s each on 16 vCPUs.", "VASP, AM05 single point with band energies (2 atoms, 1,372 k-points, bands at 140 k-points): 18 s on 16 vCPUs (AMD EPYC).", "Together these used 16 vCPU-hours."]}}